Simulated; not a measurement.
{"formula": "Hg3CdSe4", "space_group": "Pmn2_1", "property": "lattice thermal conductivity", "of": {"temperature_K": 600}, "method": {"name": "the phonons' Boltzmann equation with three-phonon, four-phonon and isotope scattering but none by electrons, and wave-like tunnelling between branches, on forces from r²SCAN+rVV10", "program": "The DFT code, phono3py 4.13 and FourPhonon 1.3, with our own scripts for the force constants", "known_error": "In our tests near 300 K, some in PBEsol, crystals that were too anharmonic for this method or had imaginary modes came out at 0.3 to 4 times the measured value."}, "notes": ["Hg and Cd are ordered here on sites with like surroundings, over which a real sample may mix them at random. The conductivity is the ordered model's. Scattering by disorder is left out, so the disordered alloy's may be several times lower, above all where it mixes unlike masses.", "An element's sites are numbered in the order in which the structure lists them.", "The supercells' electrons are smeared by 0.2 eV, which weakens any anomaly that comes from the Fermi surface.", "Wavevectors q are in the reciprocal axes of the conventional cell.", "The values leave out spin–orbit coupling."], "caution": "Some of these results are doubtful; see the notes after them.", "values": {"conductivity_W_per_m_K": null}, "structure": {"cell": {"a": 8.668, "b": 7.508, "c": 7.099}, "sites": [["Hg", "2a", 0, 0.1659, 0], ["Hg", "4b", 0.2498, 0.333, 0.4986], ["Cd", "2a", 0, 0.8332, 0.5004], ["Se", "2a", 0, 0.1648, 0.6243], ["Se", "2a", 0, 0.8325, 0.1273], ["Se", "4b", 0.249, 0.6671, 0.6234]], "relaxed_in": "r²SCAN+rVV10", "starting_structure": "a calculated one from the Alexandria database"}, "ground_state": {"method": "r²SCAN+rVV10", "program": "dft", "energy_above_hull_meV_per_atom": 25, "magnetic_order": "none"}, "notes_on_the_results": {"notes": ["The conductivity isn't settled, since in displacements as large as thermal motion's at 600 K the cubic forces are 38.6% of the harmonic ones, and we trust force constants of the lattice at rest only up to 30%. The fitted force constants give no imaginary phonon.", "Its phonons' widths are on average 39.6% of their frequencies, counting none as over 100%, where we trust this perturbation theory only up to 8%. Without four-phonon scattering, whose calculated rates are unsure once they are so high, the mean width would be 9.8%. The solution itself came to 0.27 W/(m K), as a mean over directions. That and the figures below may be far off, and count as no values. In our tests, crystals that were too anharmonic mostly came out at 0.4 to 0.9 times their measured conductivities, but CuI at 4 times. The force constants were fitted to the forces in 86 randomly displaced supercells, without the long-range forces of Born charges, which need a gap.", "By direction, the solution came to 0.27 W/(m K) along a, 0.26 along b and 0.28 along c.", "In r²SCAN+rVV10 the crystal has no gap, or one of under 0.1 eV. Heat that electrons carry, which is most of a good metal's, is left out, and so is their scattering of phonons. In our test, InAs, InSb and black phosphorus, whose calculated gaps are under 0.1 eV, came within 13% of their measured conductivities. Cu, TiC and θ-TaN came within 15% of the lattice's part in published calculations that have that scattering, but W was 4 times as high. Al was about 2 to 3.5 times as high as published even without it. TiN, HfN, TaC and NbC, which were checked for their high values, were 4 to 9 times as high as published lattice parts.", "The heat capacity is 1.42 MJ/(m³ K). In displacements as large as classical thermal motion's, the cubic forces are 39% of the harmonic ones. The strongest bonds set that figure, which says little of a loosely held atom. Over all the modes, most of which carry little heat, the phonons' widths are on average 39.6% of their frequencies, and would be 9.8% without four-phonon scattering. Four-phonon collisions make 58% of the scattering of those that carry the heat.", "Half of the heat is carried by phonons below 52 cm⁻¹, and nine tenths below 90, in a spectrum that reaches 191 and whose widest gap runs from 101 to 138. Half is carried by free paths of over 1.1 nm, in modes that hold 1.5% of the heat capacity. Half is carried by phonons that are faster than 1.2 km/s, and half by those that live longer than 0.69 ps. These medians follow whichever modes still carry the heat, so more scattering can raise them.", "By frequency, in steps of 10 cm⁻¹ from zero, the shares of the heat are 18, 12, 4, 4, 7, 15, 12, 12, 5 and 7%, with 3% above 100. By branch, counted from the lowest at each wavevector, the first 6 carry 15, 12, 1, 0, 1 and 1%, and the other 42 together 70%.", "These are the 8 modes with the largest shares of the heat on this mesh of 441 wavevectors, each with its number of equivalent wavevectors, its frequency, speed and lifetime, and their joint share: branch 1 at q = (0, 0, 1/9), ×2, 6 cm⁻¹, 1.1 km/s, 30 ps, 3.7%; branch 1 at q = (1/7, 0, 0), ×2, 6 cm⁻¹, 1.1 km/s, 18 ps, 2.5%; branch 1 at q = (0, 1/7, 0), ×2, 7 cm⁻¹, 1.1 km/s, 16 ps, 2.5%; branch 2 at q = (0, 0, 1/9), ×2, 6 cm⁻¹, 1.1 km/s, 19 ps, 2.4%; branch 2 at q = (0, 1/7, 0), ×2, 8 cm⁻¹, 1.1 km/s, 15 ps, 2.3%; branch 2 at q = (1/7, 0, 0), ×2, 7 cm⁻¹, 1.2 km/s, 11 ps, 1.7%; branch 1 at q = (1/7, 0, 1/9), ×4, 9 cm⁻¹, 1.1 km/s, 5.8 ps, 1.5%; branch 17 at q = (1/7, 1/7, 1/3), ×8, 53 cm⁻¹, 2.4 km/s, 0.86 ps, 1.4%. The modes nearest Γ also stand for the longer waves that the mesh misses, so their shares, and those of the lowest frequencies, depend on the mesh. The four-phonon rates are sampled at random, so the lifetime and share of a mode that is scattered mostly that way can be far off.", "It would be 74% higher without four-phonon scattering, the same with one isotope of each element, and the same by relaxation times, which treat every collision as resisting the flow. Tunnelling between modes gives 76% of it, or 0.20 W/(m K), which is left out of the shares of the heat above. Our own correction for the longest sound waves, which phono3py's mesh samples poorly, gives 2% of the conductivity. In grains of 100 nm, whose walls scatter every phonon, it is 0.27 W/(m K), or 100% as much. That includes 0.20 W/(m K) of tunnelling, which was calculated again with the walls' scattering added to the modes' widths. Of the heat in those grains, tunnelling aside, half is carried below 53 cm⁻¹ and nine tenths below 91, and the lowest three branches carry 25%. With tunnelling, the conductivity within such a grain is 0.27 W/(m K) along a, 0.26 along b and 0.27 along c. Tunnelling isn't calculated again for the mean values without four-phonon scattering and with one isotope of each element, but is held at 0.20 W/(m K).", "By the fitted force constants, the lowest optical mode at Γ is 14 cm⁻¹, moving the atoms mostly along a, with 77% of its kinetic energy on Hg (41% on Hg2 and 36% on Hg1) and 15% on Se (10% on Se3); and the lowest mode of the waves that double the cell, at q = (0, 1/2, 0), is 8 cm⁻¹, with 85% of its kinetic energy on Hg (54% on Hg2 and 31% on Hg1) and 15% on Se (12% on Se3). Under 40 cm⁻¹ the fit can be off by tens of cm⁻¹, and can hide a weak instability. A mode can be low because its atoms are heavy, so these shares needn't show which atom is held most loosely.", "At 600 K its phonons are strongly damped. Heat then also shifts their frequencies, which is left out, and can change the value by a third or more.", "In its harmonic spectrum, by frozen waves, a mode at Γ or on the zone's boundary is too soft, beside the calculation's noise, to be sure of its frequency or that it's real.", "The remaining notes are on the crystal's structure and ground state.", "The ground state's bands, in r²SCAN+rVV10, touch or overlap only slightly, and that functional can close a real gap."]}, "run_times": {"this_property": ["Drawing of randomly displaced supercells: 2 s on 4 vCPUs (Intel Xeon).", "r²SCAN+rVV10 single point, 90 runs: from 46 s (48 atoms, 18 k-points) to 2.3 min (80 atoms, 12 k-points) on 16 vCPUs (AMD EPYC), summing to 2.1 h.", "phono3py and FourPhonon, phonon Boltzmann transport with three-phonon scattering and randomly sampled four-phonon processes, after a fit of force constants to given forces (16 atoms, 441 three-phonon q-points): 3.3 min on 16 vCPUs (AMD EPYC).", "Together these used 34 vCPU-hours."]}}